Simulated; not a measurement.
{"formula": "ZrMnFeSi2", "space_group": "I-4m2", "property": "magnetic ground state among collinear orders", "method": {"name": "r²SCAN", "program": "dft", "known_error": "On metals of V to Ni other than oxides and halides in our tests, it told rightly whether a magnet has a net moment or is an antiferromagnet in 82 of 96, made strong magnets' net moments 14% too large on average, and gave moments to 13 of 22 that have no magnetic order. Its competing phases and elements may have used any of our builds. Put on one zero, their energies agreed within 0.13 meV per atom in nine of ten, but about one magnetic run in fifty ended in another state."}, "notes": ["The moments are spins alone, and a site's is that within a sphere whose radius is about 0.4 of its atom's shortest bond.", "The polarisation is averaged over about 0.1 eV.", "Moments that are too large can reverse the polarisation's sign, as they do in iron.", "In our tests r²SCAN made most magnetic metals' net moments too large, a few by over half. A weak moment can be several times too large, and even a large one may not be real."], "caution": "Some of these results are doubtful; see the notes after them.", "structure": {"cell": {"a": 3.697, "c": 10.532}, "sites": [["Zr", "2a", 0, 0, 0], ["Mn", "2c", 0, 0.5, 0.25], ["Fe", "2d", 0, 0.5, 0.75], ["Si", "4e", 0, 0, 0.3902]], "relaxed_in": "r²SCAN", "starting_structure": "a calculated one from the Open Quantum Materials Database"}, "values": {"magnetic_order": "ferromagnetic", "kind_of_order_is_decided_in_this_method": true, "net_moment_μB_per_formula_unit": 4.84, "magnetisation_T": 0.78, "site_moments_μB": {"Mn": 2.75, "Fe": 2.21, "Si": -0.06}, "spin_polarisation_at_fermi_level_percent": 29, "list_of_orders": [{"order": "parallel spins", "energy_meV_per_magnetic_atom": 0}, {"order": "spins opposed in none of the Fe–Mn pairs at 2.61 Å, none of the Mn–Mn pairs at 3.70 Å and half of the Fe–Mn pairs at 5.27 Å", "energy_meV_per_magnetic_atom": 21}, {"order": "spins opposed in none of the Fe–Mn pairs at 2.61 Å, none of the Mn–Mn pairs at 3.70 Å and all of the Fe–Mn pairs at 5.27 Å", "energy_meV_per_magnetic_atom": 56}, {"order": "spins opposed in all of the Fe–Mn pairs at 2.61 Å, none of the Mn–Mn pairs at 3.70 Å and none of the Fe–Mn pairs at 5.27 Å (1.7 μB on Fe)", "energy_meV_per_magnetic_atom": 276}]}, "ground_state": {"method": "r²SCAN", "program": "dft", "energy_above_hull_meV_per_atom": 0}, "notes_on_the_results": {"notes": ["By their coarse meshes of k-points, the list's energies can be several meV off.", "This is the lowest state found from 17 collinear starts. The list's distances and energies, per Mn or Fe atom, are from rougher runs with fewer k-points, on the structure relaxed from parallel spins. With the full k-points, and relaxed only where that promised a gain, the best other state of short period (spins opposed in none of the Fe–Mn pairs at 2.61 Å, none of Mn–Mn at 3.70 Å and all of Fe–Mn at 5.27 Å) lies 57 meV per Mn or Fe atom higher. An order that turns over less often, as with two layers up and two down, or unevenly, as with one spin in four, lies closer to parallel spins, at +22 meV per Mn or Fe atom with the full k-points, but isn't counted as the best other state. The list leaves out further states, from +135 up."]}}